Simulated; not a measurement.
{"step": "SiH4* → SiH3* + H*", "covered_by": "CO*, 12 in the cell, or 9.6 a nm²", "face": "tetragonal WSi₂(112)", "about": "Part of a network of reactions for the thermal atomic layer deposition of WSi2 on itself. The slab was cut from the crystal at rev-vdW-DF2's lattice (a = 3.226, c = 7.858 Å), and is 8.4 Å thick, with its lowest 57% of atoms held and Si outermost. In rev-vdW-DF2 it had the lowest surface energy of 19 endings of 9 low-index faces that aren't polar, each in its smallest cell, at chemical potentials midway between those of the film's equilibria with its two neighbouring solids. In rev-vdW-DF2's tests of this slab with Cl, CO and an adatom, a finer k-mesh than the energies' moved an energy of adsorption by up to 0.005 eV (0.3%), a wider cell (where the site was the same) by 0.04 eV (2.4%), and more held layers by 0.09 eV (5.5%), where the percentages are of those energies' mean size. Its outer atoms shift off their symmetric places, in patterns that lie within 0.02 eV a cell of one another. The film is taken to be this form of the crystal, though it may grow in another, or be amorphous.", "method": "Plane-wave PAW DFT in our DFT code. rev-vdW-DF2 made the structures and vibrations, from starts that learned potentials proposed, and r²SCAN+rVV10, optB88-vdW and RPBE are single points on those structures. optB88-vdW is close kin to rev-vdW-DF2, so their agreement shows little. RPBE has no dispersion, so it binds large fragments too weakly, to the slab and to each other. A star marks what is adsorbed. Energies are electronic, with no zero-point energy unless they say so. PET-MAD ran with D3 dispersion. The slab is W24Si60, with its lowest 48 atoms held, in a cell of 1.24 nm² by 27.5 Å, with a dipole correction. Its k-mesh is 2×2 shifted for structures and 3×3 for energies, which are extrapolated from a Gaussian smearing of 0.2 eV. Each energy had a search for lower electronic states. rev-vdW-DF2's also tested for a magnet, and the other methods have spin only where it found one. In a bond or a structure the slab's atoms are marked (s) and the layer's (l), and z is from the slab's highest atom under the layer alone. Atoms count as bonded within 1.22 times the sum of their covalent radii plus 0.1 Å, and hollows of different stacking aren't told apart. Wavenumbers are with the slab held still, so by the reduced mass the stretch of a bond to one of its atoms is too low, by up to about half where that atom is much the lighter. The layer is held still too, so the stretch of a heavy atom's bond to one of its light atoms can be several times too low. The layer's copies are spectators, and whatever the equation names is added to them. Every structure has that same count, which stay whole on the slab but are arranged anew, and its energy is taken against the layer alone, as its own search arranged it, which needn't be the lowest way. What is added can squeeze the spectators into the rest of a small cell, which can cost more than on a wide face at this coverage. Only a metal atom that is added, bare or in a complex, may bond to spectators, and not if one of its ligands is their like. Any other bond to one counts as another species, and so as another step. Whether such a layer would form, or last at a process's temperature, isn't tested here. Each reactant and product is at its lowest found, in a cell of its own with the whole layer. But SiH4* was sought by landing the free molecule, so a lower form may lie behind a barrier. A path may pass through such a form, and the values still count from the given one.", "the_layer_alone_in_rev-vdW-DF2": {"copies_by_their_bonds": {"C to 2 Si": 5, "C to 1 W": 3, "C to 1 Si and 1 W": 3, "C to 1 Si": 1}, "it_rebuilds_the_face": "It moves atoms of the slab by up to about 1.7 Å."}, "search": "The learned potential PET-MAD began 18 scans and 40 guesses with the bonds half made, tried tops in 112 further arrangements of the spectators, and refined the lowest.", "known_errors": ["Against 15 barriers of small molecules on Ru, Rh, Ir and NiAl, derived from measurements (three are those of functionals that match molecular beams, one of them RPBE), the mean absolute error was 0.41 eV (46% of the mean size) in rev-vdW-DF2, 0.50 (55%) in r²SCAN+rVV10, 0.35 (39%) in optB88-vdW and 0.16 (18%) in RPBE. On average rev-vdW-DF2 put the 7 from the gas 0.56 eV (77%) too low, the 5 splittings on the surface 0.29 eV (31%) too low and the 3 recombinations 0.28 eV (22%) too high. In rev-vdW-DF2, 29 differences between them of over 0.2 eV (0.87 on average) were 58% off, and 86% had the right sign. So rev-vdW-DF2 missed our pass mark (0.2 eV and 25%, with differences under 50% off and 85% right in sign). RPBE met it. Trends between faces are barely tested. No measured case had a halogen, a precursor or a large ligand, or was on Mo or a silicide.", "That check is of clean faces. Among spectators only two values were checked, water's binding among O on Ru and CO's barrier to burning among O on Rh (with 0.44 of a layer, against the measured 0.5), and the mean absolute error was 0.18 eV (20% of the mean size) in rev-vdW-DF2, 0.33 (37%) in r²SCAN+rVV10, 0.18 (21%) in optB88-vdW and 0.27 (30%) in RPBE. These are too few for a pass.", "A lower arrangement may exist. A fragment that is no step's reactant has seldom had such a start.", "Of 161 random states and tops on covered faces, a search twice as long from another seed found one lower by over 0.1 eV for 29 (18%), by 1.12 eV at most, and only a higher one for 25. It found one for 1 of the 2 that had none.", "In 14 random cases with no spin in the narrower cells, VASP's r²SCAN+rVV10 gave the saddles' heights over their two ends within 0.008 eV of this program's on average (1.0% of their mean size), and 0.04 eV at worst."], "outcome": "Its barrier is unknown, which doesn't show that the step is slow. At the top that was found, a spectator had reacted or been pushed off, or an atom of the slab had left its site. That may mean that the layer leaves it no room or reacts with it, or only that the search failed.", "reaction_energy_eV": {"clean": {"rev-vdW-DF2": -1.17, "r²SCAN+rVV10": -1.36, "optB88-vdW": -1.15, "RPBE": -1.18}}, "doubts": ["Some of these results are doubtful; see the notes after them."], "notes_on_the_results": {"doubts": ["SiH4*, with the layer, moves an atom of the slab by about 2.26 Å, so it doesn't simply lie on the face as that was cut.", "H*, with the layer, moves an atom of the slab by about 1.58 Å, so it doesn't simply lie on the face as that was cut.", "SiH3*, with the layer, moves an atom of the slab by about 1.64 Å, so it doesn't simply lie on the face as that was cut.", "In rev-vdW-DF2 1 of 4 starts of SiH3* didn't stay as they were. The lowest of those moved an atom of the surface by 2.3 Å, 0.64 eV below the given state, which may be short-lived.", "In rev-vdW-DF2 2 of 3 starts of SiH3* on the clean face didn't stay as they were. The lowest of those became SiH2* + H*, 0.44 eV below the given state, which may be short-lived.", "The layer itself may not last. In rev-vdW-DF2 a structure of it in which one of the slab's atoms left its site lay 1.03 eV lower, and was set aside."]}, "run_times": ["a search for a fragment's layers with the learned potential PET-MAD (140 atoms): 8,206 s on 16 vCPUs (AMD EPYC).", "anneals by molecular dynamics, and relaxations with a learned potential, and not DFT (108 atoms): 87 s on one shared H100.", "relaxations with a learned potential, and not DFT (108 atoms): 2 s on one shared H100.", "rev-vdW-DF2 relaxation of a slab in our DFT code, 4 runs (108 atoms): 245 to 382 s each on 16 vCPUs (AMD EPYC).", "rev-vdW-DF2 single point on a slab in our DFT code, with a search for lower electronic states, 3 runs (108 to 113 atoms): 22 to 566 s each on 16 vCPUs (AMD EPYC, Intel Xeon).", "a search for a fragment's poses with the learned potential PET-MAD (89 atoms): 140 s on 16 vCPUs (AMD EPYC).", "a search for a step's saddles with the learned potential PET-MAD, 2 runs (89 to 113 atoms): 1,162 to 1,759 s each on 16 vCPUs (AMD EPYC).", "a search for a fragment's poses among spectators with the learned potential PET-MAD (113 atoms): 770 s on 16 vCPUs (AMD EPYC).", "rev-vdW-DF2 search for a saddle and its ends in our DFT code, with the learned potential PET-MAD choosing the steps (113 atoms): 4,362 s on 16 vCPUs (Intel Xeon).", "r²SCAN+rVV10 single point on a slab in our DFT code, with a search for lower electronic states, 2 runs (108 to 113 atoms): 177 to 239 s each on 16 vCPUs (AMD EPYC, Intel Xeon).", "optB88-vdW single point on a slab in our DFT code, with a search for lower electronic states, 2 runs (108 to 113 atoms): 64 to 109 s each on 16 vCPUs (AMD EPYC, Intel Xeon).", "RPBE single point on a slab in our DFT code, with a search for lower electronic states, 2 runs (108 to 113 atoms): 50 to 51 s each on 16 vCPUs (AMD EPYC, Intel Xeon).", "rev-vdW-DF2 force constants of an adsorbate by finite differences in our DFT code (113 atoms): 767 s on 16 vCPUs (Intel Xeon)."]}